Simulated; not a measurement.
{"material": "HfO2 with Y on 6.25% of the cation sites and compensating vacancies on 1.56% of the O sites, as a (111) film at +3% biaxial strain", "wanted": "its permittivity, stiffness and piezoelectric constants", "series": ["Fluorite oxides with 2 Y on cation sites and 1 anion vacancy, in a cell of 32 formula units, as a (111) film at +3% strain: the host changes", "HfO2 with 2 X on cation sites and 1 anion vacancy, in a cell of 32 formula units, as a (111) film at +3% strain: the element X changes", "HfO2 with 2 Y on cation sites and 1 anion vacancy, in a cell of 32 formula units, as a (111) film: the strain changes"], "method": "Plane-wave PAW DFT in our DFT code, at 0 K, in a neutral periodic cell of 32 formula units, Hf30Y2O63, with a smooth cutoff centred at 570 eV (510 in HSE06). Structures were searched with the learned potential PET-MAD, and relaxed on the forces of r²SCAN+rVV10. The cations are in one fixed quasi-random arrangement. Vacancies and guest anions are on the lowest sites that a search of each stress-free phase found. The search for the tetragonal phase leans against forms in which Hf and Zr lose their eighth bond, so such a form can lie lower. The film is a bulk cell with no surfaces, whose plane is held at this strain from the same composition's stress-free polar phase (positive is tensile). It can stretch and shear out of that plane. The other phases are clamped to that plane, each in the lowest of the orientations that fit it best. One that wasn't found may last in an orientation that fits less well. Values in r²SCAN, PBEsol and LDA are each relaxed again in that functional, on its own lattice. Gaps are between the last filled and the first empty level on four k-points that include Γ, after a search for lower electronic states, and HSE06's are on the r²SCAN+rVV10 structures. Optical permittivities and Born charges are by perturbation theory, on k-points that our DFT code refines. The ions' harmonic response, the stiffness and the Berry phases are by finite differences on the k-point (¼, ¼, ¼).", "definitions": "Permittivities are relative and at fixed strain, stiffnesses are at fixed field, and piezoelectric constants are the proper ones. All are those of one domain, with no part from moving walls, hopping defects or a change of phase. Axes 1, 2 and 3 are x, y and z, which lie along or near each cell's a, b and c. In the polar phase a is the long axis, and c points along the polarisation as counted from the fluorite structure. The tetragonal phase has a cell like the fluorite's, and its fourfold axis is that of its largest shift, which is usually a. d33f is along the normal of the film, with the plane across it clamped. A mean is a third of the trace. Stiffnesses are the slopes of the stress in the strained state, and C13 is that of σ3. The effective polar frequency is that at which one vibration with all the Born charges' strength would give the ions' part of the permittivity. The shifts are means along axis 3, for a field or a strain along it, and linearity is tested only there. Coordinations are Hoppe's effective ones.", "known_errors": ["Mean errors of r²SCAN+rVV10 against measurements at room temperature, with marks that were set beforehand: monoclinic and polar fluorites' static permittivity, 17% on 4 values (mark 25%); bulk yttria-stabilised zirconia's static permittivity, 21% on 4 values (mark 20%) and 44% on 1 change with doping, which misses; doped tetragonal and cubic films' static permittivity, 41% on 6 values (mark 25%), which misses; yttria-stabilised zirconia's optical permittivity, 9% on 1 value (mark 10%).", "For HfO2 and its alloys alone, the sizes were off by these amounts: static permittivity −31 to +145% (8 values).", "For ZrO2 and its alloys alone, the sizes were off by these amounts: static permittivity −11 to +27% (6 values); optical permittivity +9% (1 value).", "Laboratories differ by up to about half on these permittivities. Stiffnesses, piezoelectric constants, strained films and uncompensated vacancies weren't checked against measurements.", "Against denser k-meshes, in one or two doped cells, the semilocal permittivities, stiffnesses and e33 moved by 0.2% at most, and the shears' e by under 2%, but the one k-point splits tetragonal HfO2's two equal principal values by up to 6%.", "In 16 polar cells VASP, along our DFT code's patterns of shifts, differed on average by 2.9% in the ions' part of ε33, 3.7% in e33 and 0.6% in C33.", "In 3 doped hafnias, the standard deviation between two or three quasi-random arrangements was 0 to 2% in the monoclinic phase's mean static permittivity, 1 to 5% in the polar one's, 18 to 39% in the tetragonal one's and 7 to 43% in e33.", "In 5 doped zirconias, the standard deviation between two or three quasi-random arrangements was 0 to 1% in the monoclinic phase's mean static permittivity, 1 to 10% in the polar one's, 2 to 7% in the tetragonal one's and 3 to 32% in e33."], "doubts": ["Some of these results are doubtful; see the notes after them."], "phases": {"polar orthorhombic (Pca2₁)": {"mean_static_permittivity": {"r²SCAN+rVV10": 26.9, "r²SCAN": 29.3, "PBEsol": 29.0, "LDA": 26.6}, "static_permittivity_normal_to_the_film": {"r²SCAN+rVV10": 24.7, "r²SCAN": 26.5, "PBEsol": 26.6, "LDA": 24.7}, "static_permittivity_11_22_33": {"r²SCAN+rVV10": [20.5, 28.1, 32.3], "r²SCAN": [20.5, 30.3, 37.2], "PBEsol": [21.8, 30.5, 34.6], "LDA": [21.2, 28.2, 30.5]}, "mean_optical_permittivity": {"r²SCAN+rVV10": 4.64, "r²SCAN": 4.6, "PBEsol": 5.03, "LDA": 5.07}, "e33_C_per_m2": {"r²SCAN+rVV10": -2.06, "r²SCAN": -2.96, "PBEsol": -2.08, "LDA": -1.62}, "e31_C_per_m2": {"r²SCAN+rVV10": -3.87, "r²SCAN": -5.83, "PBEsol": -3.92, "LDA": -2.6}, "e32_C_per_m2": {"r²SCAN+rVV10": -2.46, "r²SCAN": -3.4, "PBEsol": -2.54, "LDA": -1.95}, "e15_C_per_m2": {"r²SCAN+rVV10": -0.6, "r²SCAN": -0.75, "PBEsol": -0.61, "LDA": -0.4}, "e24_C_per_m2": {"r²SCAN+rVV10": 0.63, "r²SCAN": 0.58, "PBEsol": 0.7, "LDA": 0.78}, "d33f_pm_per_V": {"r²SCAN+rVV10": 0.95, "r²SCAN": 0.65, "PBEsol": 1.44, "LDA": 1.99}, "C11_C22_C33_GPa": {"r²SCAN+rVV10": [213, 353, 356], "r²SCAN": [97, 323, 328], "PBEsol": [200, 334, 340], "LDA": [284, 369, 370]}, "C23_C13_C12_GPa": {"r²SCAN+rVV10": [93, 39, 62], "r²SCAN": [69, -15, 7], "PBEsol": [89, 39, 57], "LDA": [108, 77, 98]}, "C44_C55_C66_GPa": {"r²SCAN+rVV10": [78, 29, 85], "r²SCAN": [75, -10, 77], "PBEsol": [72, 19, 78], "LDA": [77, 46, 89]}, "gap_eV": {"r²SCAN+rVV10": 3.97, "r²SCAN": 4.08, "PBEsol": 3.58, "LDA": 3.52, "HSE06": 5.1}, "lattice_constants_A": {"r²SCAN+rVV10": [5.311, 5.104, 5.118], "r²SCAN": [5.331, 5.119, 5.129], "PBEsol": [5.305, 5.102, 5.115], "LDA": [5.251, 5.059, 5.073]}, "what_explains_them_in_r²SCAN+rVV10": {"angles_deg": [92.1, 92.2, 91.9], "volume_per_cation_site_A3": 34.61, "density_g_per_cm3": 9.806, "by_element": {"Y": {"coordination": 6.4, "bond_A": 2.279, "bader_charge_e": 2.25, "mean_born_charge_e": 3.94, "shift_against_O_pm_per_MV_per_cm": 1.5, "shift_against_O_pm_per_percent_of_strain": -2.13}, "Hf": {"coordination": 6.4, "bond_A": 2.136, "bader_charge_e": 2.73, "mean_born_charge_e": 5.17, "shift_against_O_pm_per_MV_per_cm": 1.2, "shift_against_O_pm_per_percent_of_strain": -1.33}, "O": {"coordination": 3.3, "bond_A": 2.144, "bader_charge_e": -1.37, "mean_born_charge_e": -2.59}}, "mean_stress_in_the_plane_GPa": 8.5, "anions'_mean_polar_shift_A": 0.223, "vacancies'_and_guest_anions'_sites": [{"what": "anion vacancy", "bonded_sites": ["Hf", "Hf", "Y"], "nearest_dopant_A": 2.1}], "effective_polar_frequency_per_cm": 257, "ions'_part_of_the_permittivity_33": {"linear": 27.6, "between fields of ±1 MV/cm": 27.7}, "with_the_ions_clamped": {"e33_C_per_m2": 0.52, "C33_GPa": 423}, "ions'_part_of_e33_C_per_m2": {"linear": -2.58, "between strains of ±0.5%": -2.58}}}, "tetragonal (P4₂/nmc)": {"orientation": "It has its fourfold axis at about 55° to the film's normal.", "mean_static_permittivity": {"r²SCAN+rVV10": 27.7, "r²SCAN": 28.8, "PBEsol": 28.8, "LDA": 26.4}, "static_permittivity_normal_to_the_film": {"r²SCAN+rVV10": 22.6, "r²SCAN": 23.6, "PBEsol": 24.0, "LDA": 22.0}, "static_permittivity's_principal_values": {"r²SCAN+rVV10": [19.1, 27.3, 36.6], "r²SCAN": [19.1, 29.4, 38.0], "PBEsol": [20.5, 29.5, 36.5], "LDA": [19.9, 26.4, 33.0]}, "mean_optical_permittivity": {"r²SCAN+rVV10": 4.63, "r²SCAN": 4.59, "PBEsol": 5.01, "LDA": 5.05}, "gap_eV": {"r²SCAN+rVV10": 4.74, "r²SCAN": 4.76, "PBEsol": 4.22, "LDA": 4.21, "HSE06": 5.89}, "lattice_constants_A": {"r²SCAN+rVV10": [5.23, 5.119, 5.115], "r²SCAN": [5.254, 5.126, 5.131], "PBEsol": [5.222, 5.117, 5.114], "LDA": [5.165, 5.079, 5.069]}, "share_of_Hf_and_Zr_with_eight_bonds_of_those_that_vacancies_allow": {"r²SCAN+rVV10": 0.19, "r²SCAN": 0.19, "PBEsol": 0.19, "LDA": 0.23}, "what_explains_them_in_r²SCAN+rVV10": {"angles_deg": [92.0, 93.2, 92.7], "volume_per_cation_site_A3": 34.11, "density_g_per_cm3": 9.949, "by_element": {"Y": {"coordination": 7.3, "bond_A": 2.324, "bader_charge_e": 2.26, "mean_born_charge_e": 3.93, "shift_against_O_pm_per_MV_per_cm": 1.34}, "Hf": {"coordination": 6.5, "bond_A": 2.132, "bader_charge_e": 2.73, "mean_born_charge_e": 5.14, "shift_against_O_pm_per_MV_per_cm": 1.13}, "O": {"coordination": 3.3, "bond_A": 2.142, "bader_charge_e": -1.37, "mean_born_charge_e": -2.57}}, "mean_stress_in_the_plane_GPa": 4.4, "anions'_mean_tetragonal_shift_along_a_b_c_A": [0.29, 0.01, 0.05], "vacancies'_and_guest_anions'_sites": [{"what": "anion vacancy", "bonded_sites": ["Hf", "Hf", "Hf", "Hf"], "nearest_dopant_A": 4.1}], "effective_polar_frequency_per_cm": 252, "ions'_part_of_the_permittivity_33": {"linear": 27.3, "between fields of ±1 MV/cm": 27.5}}}, "monoclinic (P2₁/c)": {"orientation": "It has its long axis (when stress-free) at about 55° to the film's normal, its twofold axis at about 55° to the film's normal and the normal within its obtuse angle.", "mean_static_permittivity": {"r²SCAN+rVV10": 18.4, "r²SCAN": 18.8, "PBEsol": 19.4, "LDA": 18.5}, "static_permittivity_normal_to_the_film": {"r²SCAN+rVV10": 18.4, "r²SCAN": 18.7, "PBEsol": 19.3, "LDA": 18.4}, "static_permittivity's_principal_values": {"r²SCAN+rVV10": [15.4, 18.9, 21.0], "r²SCAN": [15.5, 19.3, 21.7], "PBEsol": [16.0, 20.0, 22.2], "LDA": [15.3, 19.2, 20.9]}, "mean_optical_permittivity": {"r²SCAN+rVV10": 4.62, "r²SCAN": 4.59, "PBEsol": 5.01, "LDA": 5.04}, "gap_eV": {"r²SCAN+rVV10": 4.09, "r²SCAN": 4.21, "PBEsol": 3.67, "LDA": 3.57, "HSE06": 5.21}, "lattice_constants_A": {"r²SCAN+rVV10": [5.145, 5.331, 4.982], "r²SCAN": [5.166, 5.34, 4.997], "PBEsol": [5.143, 5.333, 4.976], "LDA": [5.092, 5.295, 4.932]}, "what_explains_them_in_r²SCAN+rVV10": {"angles_deg": [91.0, 95.8, 91.2], "volume_per_cation_site_A3": 33.97, "density_g_per_cm3": 9.99, "by_element": {"Y": {"coordination": 6.3, "bond_A": 2.242, "bader_charge_e": 2.23, "mean_born_charge_e": 3.95, "shift_against_O_pm_per_MV_per_cm": 0.61}, "Hf": {"coordination": 6.6, "bond_A": 2.127, "bader_charge_e": 2.72, "mean_born_charge_e": 5.12, "shift_against_O_pm_per_MV_per_cm": 0.55}, "O": {"coordination": 3.4, "bond_A": 2.13, "bader_charge_e": -1.36, "mean_born_charge_e": -2.56}}, "mean_stress_in_the_plane_GPa": 0.4, "vacancies'_and_guest_anions'_sites": [{"what": "anion vacancy", "bonded_sites": ["Hf", "Hf", "Y"], "nearest_dopant_A": 2.1}], "effective_polar_frequency_per_cm": 330, "ions'_part_of_the_permittivity_33": {"linear": 14.8, "between fields of ±1 MV/cm": 14.8}}}}, "changes": {"from": "HfO2 with Y on 6.25% of the cation sites and compensating vacancies on 1.56% of the O sites, as a (111) film at 0% biaxial strain", "the polar phase's static permittivity normal to the film": {"r²SCAN+rVV10": 3.9, "r²SCAN": 5.0, "PBEsol": 4.5, "LDA": 3.7, "methods_agree_on_the_sign": "yes"}, "the polar phase's e33, in C/m²": {"r²SCAN+rVV10": -0.78, "r²SCAN": -1.81, "PBEsol": -0.88, "LDA": -0.28, "methods_agree_on_the_sign": "yes"}, "the polar phase's d33 with its plane clamped, in pm/V": {"r²SCAN+rVV10": 2.71, "r²SCAN": 2.56, "PBEsol": 3.09, "LDA": 3.34, "methods_agree_on_the_sign": "yes"}, "the tetragonal phase's static permittivity normal to the film, with its fourfold axis at about 55° to the film's normal": {"r²SCAN+rVV10": -15.8, "r²SCAN": -17.6, "PBEsol": -16.7, "LDA": -10.6, "methods_agree_on_the_sign": "yes", "note": "In at least one method the other case's tetragonal cell is far from its pure phase."}}, "r²SCAN+rVV10_structure_of_the_polar_phase": {"cell_A": [[10.619, -0.167, -0.217], [-0.185, 10.204, -0.217], [-0.185, -0.167, 10.233]], "fractional_positions": {"Y": "0.9858 0.9918 0.9974; 0.7663 0.4906 0.7430", "Hf": "0.9855 0.9896 0.5028; 0.0189 0.7502 0.7435; 0.0188 0.7556 0.2458; 0.9837 0.4895 0.0004; 0.9841 0.4897 0.4972; 0.0153 0.2597 0.7501; 0.0137 0.2582 0.2468; 0.7680 0.9955 0.7429; 0.7699 0.9990 0.2569; 0.7370 0.7694 0.0190; 0.7368 0.7592 0.5024; 0.7661 0.4967 0.2501; 0.7362 0.2567 0.0024; 0.7352 0.2552 0.4982; 0.4839 0.9858 0.9974; 0.4825 0.9918 0.4981; 0.4896 0.7560 0.7353; 0.5118 0.7555 0.2482; 0.4865 0.4871 0.0058; 0.4891 0.4864 0.5060; 0.5145 0.2518 0.7473; 0.5161 0.2542 0.2448; 0.2607 0.9986 0.7522; 0.2671 0.9990 0.2488; 0.2356 0.7564 0.0018; 0.2340 0.7612 0.4992; 0.2714 0.4923 0.7557; 0.2693 0.4962 0.2549; 0.2335 0.2612 0.0068; 0.2334 0.2588 0.5030", "O": "0.8391 0.8553 0.8737; 0.8884 0.8584 0.6286; 0.8579 0.8631 0.3815; 0.8809 0.8555 0.1361; 0.9334 0.6016 0.8324; 0.8315 0.5999 0.5635; 0.9353 0.5945 0.3204; 0.8148 0.5938 0.0667; 0.8680 0.3490 0.8779; 0.8892 0.3565 0.6216; 0.8560 0.3623 0.3741; 0.8875 0.3661 0.1284; 0.9301 0.0944 0.8105; 0.8160 0.0886 0.5676; 0.9352 0.0981 0.3318; 0.8178 0.1041 0.0897; 0.5967 0.8493 0.8832; 0.6287 0.8867 0.6282; 0.6074 0.8887 0.3795; 0.6360 0.9001 0.1299; 0.5937 0.6395 0.6110; 0.6814 0.6577 0.3280; 0.5764 0.6547 0.0817; 0.6096 0.3883 0.8766; 0.6310 0.3784 0.6167; 0.6096 0.3932 0.3729; 0.6371 0.3907 0.1247; 0.6781 0.1463 0.8305; 0.5740 0.1492 0.5800; 0.6781 0.1564 0.3249; 0.5682 0.1565 0.0736; 0.3519 0.8618 0.8714; 0.3802 0.8684 0.6209; 0.3563 0.8628 0.3713; 0.3907 0.8603 0.1226; 0.4445 0.5951 0.8382; 0.3381 0.6122 0.5949; 0.4351 0.6018 0.3422; 0.3266 0.5986 0.0855; 0.3605 0.3599 0.8802; 0.3886 0.3634 0.6310; 0.3583 0.3658 0.3830; 0.3868 0.3611 0.1321; 0.4328 0.0909 0.8274; 0.3207 0.1018 0.5809; 0.4330 0.0987 0.3305; 0.3214 0.0950 0.0768; 0.1127 0.8819 0.8689; 0.1359 0.8949 0.6212; 0.1093 0.8910 0.3768; 0.1429 0.8870 0.1286; 0.1860 0.6511 0.8261; 0.0798 0.6547 0.5740; 0.1826 0.6555 0.3270; 0.0719 0.6581 0.0744; 0.1148 0.3940 0.8789; 0.1402 0.3965 0.6273; 0.1100 0.3910 0.3772; 0.1381 0.4019 0.1279; 0.1783 0.1565 0.8312; 0.0713 0.1591 0.5770; 0.1825 0.1576 0.3265; 0.0760 0.1695 0.0815"}}, "notes_on_the_results": {"doubts": ["The methods disagree widely on the polar phase's e33, in C/m²: from -2.96 to -1.62.", "In every method the tetragonal cell has distorted with the cell's own period, and only 19 to 23% of the Hf and Zr that could have eight bonds keep them. That can halve its permittivity."]}, "run_times": ["one phase's search with PET-MAD, and its r²SCAN+rVV10 relaxations in our DFT code, 3 runs (95 atoms): 756 to 1,658 s each on 4 vCPUs (AMD EPYC).", "one phase's search with PET-MAD, and its r²SCAN+rVV10 relaxations in our DFT code, 3 runs (95 atoms): 1,033 to 1,772 s each on 8 vCPUs (AMD EPYC).", "one phase's r²SCAN+rVV10 relaxations in our DFT code as a clamped film, with starts and steps from PET-MAD, 3 runs (95 atoms): 190 to 852 s each on 8 vCPUs (Intel Xeon).", "r²SCAN+rVV10 relaxations and responses to fields and strains, for 3 phases, in our DFT code (95 atoms): 3,700 s on 16 vCPUs (AMD EPYC).", "the phases relaxed again in r²SCAN, in our DFT code, with steps from PET-MAD (95 atoms): 254 s on 8 vCPUs (Intel Xeon).", "r²SCAN relaxations and responses to fields and strains, for 3 phases, in our DFT code (95 atoms): 3,529 s on 16 vCPUs (AMD EPYC).", "the phases relaxed again in PBEsol, in our DFT code, with steps from PET-MAD (95 atoms): 275 s on 8 vCPUs (Intel Xeon).", "PBEsol relaxations and responses to fields and strains, for 3 phases, in our DFT code (95 atoms): 5,222 s on 16 vCPUs (Intel Xeon).", "the phases relaxed again in LDA, in our DFT code, with steps from PET-MAD (95 atoms): 233 s on 8 vCPUs (Intel Xeon).", "LDA relaxations and responses to fields and strains, for 3 phases, in our DFT code (95 atoms): 4,006 s on 16 vCPUs (Intel Xeon).", "HSE06 single points in our DFT code, with a search for lower electronic states (95 atoms): 33 s on one H100."]}